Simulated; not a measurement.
{"formula": "Nb6NiGa", "space_group": "Pm-3", "property": "magnetic moments under pressure", "method": {"name": "r²SCAN, from cells of slightly less and more volume with the shape and atoms relaxed, at 0 K", "program": "dft", "known_error": "In our tests of r²SCAN on three strongly magnetic metals, the net moment's fall with pressure was within 12% of the measured one in two of them, but three times too small in YFe₂, and in 29 crystals whose d ln m/d ln V was 1 or more, another meta-GGA found no magnetic order in half, and typically differed by a factor of two in the rest."}, "notes": ["The remaining notes are on the crystal's structure and ground state.", "r²SCAN can give a metal moments that are too large, or that the real one lacks, and can choose the wrong order."], "structure": {"cell": {"a": 5.117}, "sites": [["Nb", "6f", 0.245, 0, 0.5], ["Ni", "1a", 0, 0, 0], ["Ga", "1b", 0.5, 0.5, 0.5]], "relaxed_in": "r²SCAN", "starting_structure": "a calculated one from the Alexandria database"}, "values": {"log_moment_slope_with_log_volume": 1.29, "hydrostatic_bulk_modulus_GPa": 180}, "ground_state": {"method": "r²SCAN", "program": "dft", "energy_above_hull_meV_per_atom": 63, "magnetic_order": "ferromagnetic"}, "notes_on_the_results": {"notes": ["With 2% less and more volume (steps of 0.02 in ln V), and the shape and atoms relaxed, in the same magnetic order, the pressure changes by +3.75 and −3.46 GPa, which is a bulk modulus of 180 GPa.", "The integral of the spin density's size, which is 0.26 μB per atom, changes by −2.79% when squeezed and by +2.38% when stretched, so d ln m/d ln V is 1.29. The net moment changes by −0.050 and +0.041 μB per formula unit."]}, "run_times": {"this_property": ["r²SCAN relaxation in a fixed cell, 3 runs (8 atoms, 686 k-points, spin-polarised, 3 steps): 18 to 26 s each on 16 vCPUs (Intel Xeon), summing to 68 s."]}}